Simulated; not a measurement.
{"formula": "CaCoBN", "space_group": "P4/nmm", "property": "Bader charges", "method": {"name": "r²SCAN, with Bader's analysis of the density", "program": "our DFT code", "known_error": "In our tests on over 100 crystals, our DFT code's and VASP's mean charges of an element differed by 0.01 e in the median, and by about 0.3 e at most, in perchlorates, where our DFT code's match a calculation with all the electrons."}, "notes": ["A Bader charge is not an oxidation state: in a salt it's usually smaller, and in an alloy it also counts how the atoms share the space.", "Our own script averages the atoms' charges, and gives any maximum of the density on a bond between two like atoms of a non-metal or metalloid to those atoms.", "Electrons between the atoms, as in an electride, count as an atom's unless the density has a maximum there.", "The remaining notes are on the crystal's structure and ground state.", "r²SCAN can give a metal moments that are too large, or that the real one lacks, and can choose the wrong order.", "r²SCAN puts the magnetic metals Cr, Fe and Co too low in energy beside many of their compounds, so this crystal's energy above the hull may be too high."], "caution": "The crystal's structure or ground state is in some doubt; see the notes after the results.", "structure": {"origin_choice": 2, "cell": {"a": 3.46, "c": 7.863}, "sites": [["Ca", "2c", 0.25, 0.25, 0.3444], ["Co", "2a", 0.75, 0.25, 0], ["B", "2c", 0.25, 0.25, 0.8328], ["N", "2c", 0.25, 0.25, 0.6577]], "relaxed_in": "r²SCAN", "starting_structure": "a calculated one from the Alexandria database"}, "values": {"mean_charges_e": {"Ca": 1.47, "Co": 0.03, "B": 0.59, "N": -2.09}, "mean_basin_volumes_Å3": {"Ca": 11.5, "Co": 12.6, "B": 6.9, "N": 16.1}}, "ground_state": {"method": "r²SCAN", "program": "our DFT code", "energy_above_hull_meV_per_atom": 47, "magnetic_order": "antiferromagnetic"}, "notes_on_the_results": {"notes": ["The remaining notes are on the crystal's structure and ground state.", "Without a U, r²SCAN may turn an insulating nitride with moments into a metal: in our tests HSE06 opened a gap of over 0.3 eV in 12 of 40 such metals."]}, "run_times": {"this_property": ["Our DFT code, r²SCAN single point with Bader charges (16 atoms, 512 k-points, spin-polarised): 26 s on 16 vCPUs (AMD EPYC)."]}}